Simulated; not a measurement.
{"step": "Mo((CH3)3CN)2* → Mo(CH3C(CH2)(CH3)N)((CH3)3CN)* + H*", "face": "tetragonal MoSi₂(112)", "about": "Part of a network of reactions for the thermal atomic layer deposition of MoSi2 on itself. The slab was cut from the crystal at rev-vdW-DF2's lattice (a = 3.215, c = 7.867 Å), and is 8.3 Å thick, with its lowest 57% of atoms held and Si outermost. In rev-vdW-DF2 it had the lowest surface energy of 19 endings of 9 low-index faces that aren't polar, each in its smallest cell, at chemical potentials midway between those of the film's equilibria with its two neighbouring solids. In rev-vdW-DF2's tests of this slab with Cl, CO and an adatom, a finer k-mesh than the energies' moved an energy of adsorption by up to 0.02 eV (1.8%), a wider cell (where the site was the same) by 0.03 eV (2.3%), and more held layers by 0.09 eV (7.4%), where the percentages are of those energies' mean size. Its outer atoms shift off their symmetric places, in patterns that lie within 0.02 eV a cell of one another. The film is taken to be this form of the crystal, though it may grow in another, or be amorphous.", "method": "Plane-wave PAW DFT in our DFT code. rev-vdW-DF2 made the structures and vibrations, from starts that learned potentials proposed, and r²SCAN+rVV10, optB88-vdW and RPBE are single points on those structures. optB88-vdW is close kin to rev-vdW-DF2, so their agreement shows little, and RPBE has no dispersion, so it binds large fragments too weakly. A star marks what is adsorbed. Each fragment is alone in its cell on a clean face, where a film that grows is crowded and rough. Energies are electronic, with no zero-point energy unless they say so. The slab is Mo32Si80, with its lowest 64 atoms held, in a cell of 1.65 nm² by 27.5 Å, with a dipole correction. Its k-mesh is 2×2 shifted for structures and 2×2 shifted for energies, which are extrapolated from a Gaussian smearing of 0.2 eV. Each energy had a search for lower electronic states. rev-vdW-DF2's also tested for a magnet, and the other methods have spin only where it found one. Wavenumbers are with the slab held still, so by the reduced mass the stretch of a bond to one of its atoms is too low, by up to about half where that atom is much the lighter. Reactants and products are each at their lowest found, and apart, from runs that aren't among those timed here. Atoms count as bonded within 1.22 times the sum of their covalent radii plus 0.1 Å, and hollows of different stacking aren't told apart.", "search": "The learned potential PET-MAD began 18 scans and 40 guesses with the bonds half made, and refined the lowest, which it also tried at 24 other places. Another learned potential climbed from 32 copies of the lowest tops. DFT tried 4 of the lowest paths, and a lower one may exist. Moves between sites and conformers are taken to be faster than the step. One calculator jumped between all these structures, which is the likely cause of any warning on its trajectory's energy.", "known_errors": ["Against 15 barriers of small molecules on Ru, Rh, Ir and NiAl, derived from measurements (three are those of functionals that match molecular beams, one of them RPBE), the mean absolute error was 0.41 eV (46% of the mean size) in rev-vdW-DF2, 0.50 (55%) in r²SCAN+rVV10, 0.35 (39%) in optB88-vdW and 0.16 (18%) in RPBE. On average rev-vdW-DF2 put the 7 from the gas 0.56 eV (77%) too low, the 5 splittings on the surface 0.29 eV (31%) too low and the 3 recombinations 0.28 eV (22%) too high. In rev-vdW-DF2, 29 differences between them of over 0.2 eV (0.87 on average) were 58% off, and 86% had the right sign. So rev-vdW-DF2 missed our pass mark (0.2 eV and 25%, with differences under 50% off and 85% right in sign). RPBE met it. Trends between faces are barely tested. No measured case had a halogen, a precursor or a large ligand, or was on Mo or a silicide.", "In all 26 whole reactions that were checked against tabulated enthalpies (of metal halides, carbonyls and RuO₄), all four methods put the way from the gaseous precursor to the film too far uphill, by a mean 1.6 to 1.9 eV a molecule (47% to 57% of the mean size). Their spread doesn't show this error, and how it's shared among the steps is unknown.", "A random 162 steps were searched again on PET-MAD alone, about three times as hard and from another seed. In rev-vdW-DF2 its top was over 0.1 eV lower (about 14% of a typical barrier) in 24, and that much higher in 11. Only 10 of the lower ones were converged saddles that lead to the products, and those were at most 0.5 eV lower.", "As a test of the program alone, VASP made r²SCAN+rVV10 single points on the same structures for 1099 steps of smaller fragments without spin. Its barriers differed from our DFT code's by a mean 0.004 eV (0.6% of their mean size), and by at most 0.03."], "outcome": "The top is a saddle that was converged on DFT's forces, with a negative curvature along its mode. DFT relaxations from its two sides gave the structures before and after it. Those could stop at 0.05 eV/Å, so either may be a shelf and no true minimum.", "top_above_the_reactants_eV": {"rev-vdW-DF2": 1.78, "r²SCAN+rVV10": 1.89, "optB88-vdW": 1.87, "RPBE": 1.76, "range": "0.13 eV, 7% of their mean size (0.11 eV without RPBE)"}, "reaction_energy_eV": {"rev-vdW-DF2": -0.51, "r²SCAN+rVV10": -0.45, "optB88-vdW": -0.54, "RPBE": -0.85, "range": "0.40 eV, 68% of their mean size (0.09 eV without RPBE)", "signs": "agree"}, "rates": {"about": "By transition-state theory, at kT/h over the highest in free energy of the top and the two sides, with no tunnelling, diffusion or count of equivalent paths. Where two fragments meet, a constant is per site, and is to be multiplied by both coverages. The adsorbate's atoms vibrate harmonically on a rigid slab, with imaginary modes and those under 50 cm⁻¹ raised to that, which understates the entropy of what is loosely bound.", "°C": [200, 300, 400], "forward": {"rev-vdW-DF2_zero_point_change_to_the_top_eV": -0.17, "rev-vdW-DF2_prefactor_over_the_top_at_300_°C_per_s": "4.6e+12", "log10_rate_constant_per_s": {"rev-vdW-DF2": [-4.5, -1.5, 0.7], "r²SCAN+rVV10": [-5.7, -2.4, -0.1], "optB88-vdW": [-5.5, -2.3, 0.0], "RPBE": [-4.4, -1.3, 0.8], "range": [1.3, 1.1, 0.9], "range_without_RPBE": [1.2, 0.9, 0.8]}}, "backward": {"rev-vdW-DF2_zero_point_change_to_the_top_eV": -0.07, "rev-vdW-DF2_prefactor_over_the_top_at_300_°C_per_s": "5.3e+12", "log10_rate_constant_per_s": {"rev-vdW-DF2": [-10.9, -6.7, -3.8], "r²SCAN+rVV10": [-11.4, -7.2, -4.2], "optB88-vdW": [-12.2, -7.8, -4.7], "RPBE": [-14.4, -9.6, -6.2], "range": [3.5, 2.9, 2.4], "range_without_RPBE": [1.3, 1.1, 0.9]}}}, "in_rev-vdW-DF2": {"apart": {"Mo((CH3)3CN)2*": "Mo to 2 Mo and 5 Si; N to 1 Mo and 1 Si; N to 1 Si", "Mo(CH3C(CH2)(CH3)N)((CH3)3CN)*": "Mo to 2 Mo and 5 Si; C to 1 Si; N to 1 Si", "H*": "H to 1 Si"}, "along_the_path": {"before": {"eV_against_the_top_on_the_structures_mesh": -1.61, "parting_C7–H8_Å": 1.1, "bonded": "Mo to 2 Mo and 5 Si; N to 1 Mo and 1 Si"}, "top": {"eV_against_the_top_on_the_structures_mesh": 0.0, "parting_C7–H8_Å": 1.51, "bonded": "Mo to 2 Mo and 5 Si; C to 1 Si; H to 1 Si; N to 1 Mo and 1 Si"}, "after": {"eV_against_the_top_on_the_structures_mesh": -1.65, "parting_C7–H8_Å": 3.46, "bonded": "Mo to 2 Mo and 5 Si; C to 1 Si; H to 1 Mo; N to 1 Si"}}, "at_the_top": {"bonds_to_the_slab_Å": {"Mo1–Si(s)": [2.48, 2.53, 2.65, 2.82, 3.16], "Mo1–Mo(s)": [3.19, 3.22], "C7–Si(s)": [2.17], "H8–Si(s)": [1.67], "N29–Si(s)": [1.74], "N29–Mo(s)": [2.59]}, "own_bonds_Å": {"C2–C6": 1.54, "C6–C7": 1.57, "C6–C11": 1.54, "Mo1–N15": 1.77, "C6–N15": 1.44, "C16–C20": 1.53, "C20–C21": 1.54, "C20–C25": 1.53, "Mo1–N29": 2.12, "C20–N29": 1.51}, "bader_charge_e": -1.16, "bader_charges_e": {"Mo1": 1.06, "C2": 0.03, "C6": 0.39, "C7": -0.37, "C11": 0.02, "N15": -1.03, "C16": 0.01, "C20": 0.33, "C21": 0.02, "C25": 0.01, "N29": -1.52}, "work_function_eV": {"clean": 4.59, "with_it": 3.91}, "d_band_centre_of_the_bonded_atoms_when_clean_eV": -0.28, "largest_move_of_a_slab_atom_Å": 0.61, "wavenumbers_cm-1": "1327i 50 61 87 94 112 122 137 151 186 195 203 233 240 243 260 266 283 296 299 303 360 367 394 421 462 473 492 527 567 602 656 765 775 813 885 890 904 906 909 934 978 1011 1014 1032 1061 1088 1145 1147 1161 1192 1209 1212 1334 1337 1340 1347 1361 1368 1417 1419 1421 1427 1428 1437 1442 1444 1448 1456 1547 2925 2930 2930 2934 2936 2941 2991 2994 2999 3000 3005 3011 3013 3016 3018 3020 3023", "structure_Å": "Mo1 0.00 0.00 0.91; C2 -2.31 -0.27 4.36; H3 -3.27 -0.14 4.87; H4 -1.53 0.26 4.93; H5 -2.05 -1.34 4.33; C6 -2.38 0.31 2.93; C7 -3.48 -0.48 2.14; H8 -2.85 0.09 0.89; H9 -4.47 -0.23 2.57; H10 -3.29 -1.56 2.23; C11 -2.72 1.81 2.98; H12 -2.81 2.22 1.97; H13 -1.92 2.35 3.51; H14 -3.67 1.97 3.51; N15 -1.11 0.10 2.29; C16 3.18 -2.80 2.49; H17 4.08 -2.20 2.32; H18 3.11 -3.57 1.71; H19 3.30 -3.32 3.46; C20 1.92 -1.93 2.54; C21 2.14 -0.79 3.55; H22 2.96 -0.13 3.21; H23 2.41 -1.20 4.53; H24 1.23 -0.18 3.66; C25 0.73 -2.79 2.96; H26 0.64 -3.67 2.31; H27 0.88 -3.15 3.99; H28 -0.21 -2.22 2.92; N29 1.66 -1.28 1.20; Si(s) 0.20 0.09 -1.74; Mo(s) 0.99 -2.35 -1.07; Mo(s) -2.25 0.84 -1.18; Si(s) 1.86 1.66 -0.41; Si(s) -1.45 -1.49 -0.43; Si(s) 2.86 -0.96 -0.01; Si(s) -0.55 2.32 0.04; Si(s) -4.18 -0.52 0.09"}}, "notes": ["Whatever has over nine atoms other than H is in a wider cell than the rest. Each energy is taken against its own cell's clean slab."], "run_times": ["a search for a fragment's poses with the learned potential PET-MAD (141 atoms): 1,834 s on 16 vCPUs (AMD EPYC).", "a search for a step's saddles with the learned potential PET-MAD (141 atoms): 1,740 s on 16 vCPUs (AMD EPYC).", "rev-vdW-DF2 search for a saddle and its ends in our DFT code, with the learned potential PET-MAD choosing the steps, 2 runs (141 atoms): 1,517 to 1,520 s each on 16 vCPUs (AMD EPYC, Intel Xeon).", "rev-vdW-DF2 relaxation of a slab in our DFT code (112 atoms): 64 s on 16 vCPUs (AMD EPYC).", "rev-vdW-DF2 single point on a slab in our DFT code, with a search for lower electronic states, 3 runs (112 to 141 atoms): 41 to 468 s each on 16 vCPUs (AMD EPYC, Intel Xeon).", "r²SCAN+rVV10 single point on a slab in our DFT code, with a search for lower electronic states, 2 runs (112 to 141 atoms): 120 to 123 s each on 16 vCPUs (AMD EPYC).", "optB88-vdW single point on a slab in our DFT code, with a search for lower electronic states, 2 runs (112 to 141 atoms): 40 to 67 s each on 16 vCPUs (AMD EPYC, Intel Xeon).", "RPBE single point on a slab in our DFT code, with a search for lower electronic states, 2 runs (112 to 141 atoms): 36 to 50 s each on 16 vCPUs (AMD EPYC, Intel Xeon).", "searches for saddles and their ends with a learned potential, and not DFT (141 atoms): 46 s on one shared H100.", "rev-vdW-DF2 force constants of an adsorbate by finite differences in our DFT code, 5 runs (141 atoms): 661 to 1,063 s each on 16 vCPUs (AMD EPYC)."]}